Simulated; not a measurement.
{"formula": "S", "space_group": "C2", "property": "relaxed structure and formation energy", "method": {"name": "r²SCAN+rVV10", "program": "dft", "known_error": "On crystals of molecules or chains in our tests, it missed measured formation enthalpies by 0.07 eV per atom and volumes by 3% on average. Its competing phases and elements may have used any of our builds. Put on one zero, their energies agreed within 0.13 meV per atom in nine of ten, but about one magnetic run in fifty ended in another state."}, "notes": ["The hull is built from a list of measured and predicted phases of these elements, in the same method. Most of those were relaxed by a learned potential and then loosely by DFT, which in a few left the potential's cell as it was.", "A label such as S1 counts that element's sites, in the structure's order.", "The gap in r²SCAN+rVV10 is typically 20 to 30% too narrow, by our tests."], "structure": {"cell": {"a": 17.251, "b": 9.058, "c": 14.02, "beta": 113.27}, "sites": [["S", "2a", 0, 0, 0], ["S", "2b", 0, 0.2153, 0.5], ["S", "4c", 0.0175, 0.7124, 0.8535], ["S", "4c", 0.0225, 0.5082, 0.661], ["S", "4c", 0.0284, 0.2037, 0.2073], ["S", "4c", 0.0382, 0.0404, 0.3141], ["S", "4c", 0.0473, 0.5605, 0.9722], ["S", "4c", 0.0492, 0.6651, 0.572], ["S", "4c", 0.053, 0.0812, 0.6284], ["S", "4c", 0.0577, 0.607, 0.2817], ["S", "4c", 0.0608, 0.1348, 0.9334], ["S", "4c", 0.1908, 0.4079, 0.8936], ["S", "4c", 0.191, 0.8816, 0.2424], ["S", "4c", 0.1938, 0.9333, 0.5429], ["S", "4c", 0.2007, 0.4597, 0.2012], ["S", "4c", 0.2056, 0.9773, 0.8552], ["S", "4c", 0.2139, 0.3397, 0.6148], ["S", "4c", 0.2192, 0.5025, 0.5147], ["S", "4c", 0.2264, 0.819, 0.9684], ["S", "4c", 0.2381, 0.0285, 0.1666], ["S", "4c", 0.2407, 0.3141, 0.3244]], "relaxed_in": "r²SCAN+rVV10", "before_relaxation": {"source": "a calculated one from the Materials Project", "space_group": "P2", "cell": {"a": 14.091, "b": 10.227, "c": 19.21, "beta": 111.23}, "sites": [["S", "1a", 0, 0, 0], ["S", "1b", 0, 0.4991, 0.5], ["S", "1c", 0.5, 0.8168, 0], ["S", "1d", 0.5, 0.3169, 0.5], ["S", "2e", 0.0294, 0.4607, 0.9578], ["S", "2e", 0.0299, 0.9594, 0.4581], ["S", "2e", 0.0312, 0.2013, 0.7679], ["S", "2e", 0.0392, 0.6913, 0.2782], ["S", "2e", 0.074, 0.3803, 0.4488], ["S", "2e", 0.075, 0.8803, 0.95], ["S", "2e", 0.0999, 0.6388, 0.8011], ["S", "2e", 0.1023, 0.1157, 0.3015], ["S", "2e", 0.1409, 0.5431, 0.2819], ["S", "2e", 0.1429, 0.3204, 0.9839], ["S", "2e", 0.1438, 0.0597, 0.7933], ["S", "2e", 0.1437, 0.8196, 0.4851], ["S", "2e", 0.1692, 0.0245, 0.2344], ["S", "2e", 0.1729, 0.5218, 0.7482], ["S", "2e", 0.2014, 0.5827, 0.2007], ["S", "2e", 0.2035, 0.0629, 0.7095], ["S", "2e", 0.2131, 0.3316, 0.5294], ["S", "2e", 0.2143, 0.833, 0.0308], ["S", "2e", 0.249, 0.6442, 0.7005], ["S", "2e", 0.2548, 0.1642, 0.2061], ["S", "2e", 0.2766, 0.4087, 0.0518], ["S", "2e", 0.2771, 0.9088, 0.5528], ["S", "2e", 0.3138, 0.4796, 0.5306], ["S", "2e", 0.3147, 0.9811, 0.0315], ["S", "2e", 0.3181, 0.2019, 0.737], ["S", "2e", 0.3254, 0.7046, 0.2479], ["S", "2e", 0.3418, 0.4954, 0.9827], ["S", "2e", 0.3422, 0.9949, 0.4833], ["S", "2e", 0.3751, 0.4362, 0.4502], ["S", "2e", 0.3751, 0.9367, 0.9509], ["S", "2e", 0.3888, 0.6869, 0.7821], ["S", "2e", 0.3963, 0.1704, 0.2913], ["S", "2e", 0.4295, 0.3547, 0.9572], ["S", "2e", 0.4292, 0.8535, 0.4575], ["S", "2e", 0.4509, 0.11, 0.8029], ["S", "2e", 0.4512, 0.5874, 0.2993], ["S", "2e", 0.4847, 0.028, 0.2683], ["S", "2e", 0.4879, 0.5386, 0.7805]]}}, "values": {"formation_energy_eV_per_atom": 0.006, "energy_above_hull_meV_per_atom": 6, "cohesive_energy_eV_per_atom": 3.07, "band_gap_eV": 2.27, "gap_is_direct": false, "least_direct_gap_eV": 2.44, "density_g_per_cm3": 2.12, "volume_Å3_per_atom": 25.16, "magnetic_order": "none", "dimensions_of_bonding": 1, "is_polar": true, "nearest_neighbours_Å": {"S–S": 2.06}, "neighbours": {"S1, S2, S3, S4, S5, S6, S7, S8, S9, S10, S11, S12, S13, S14, S15, S16, S17, S18, S19, S20 and S21": "2 S at 2.06 to 2.07 Å (106 to 109° apart)"}}, "measured": ["Measured on S (Fddd): band gap 2.5 eV.", "Measured on S (Fddd): band gap 2.6 eV (300 K).", "Measured on S (Fddd): band gap 2.65 eV (direct).", "Measured on S (Fddd): cohesive energy 276.98 kJ/mol (atomisation enthalpy at 298 K).", "Measured on S (Fddd): cohesive energy 2.86 eV per atom.", "Measured on S (Fddd): cohesive energy 66 kcal/mol (heat of sublimation).", "Measured on S (rhombic α, Fddd): density 2.07 g/cm³ (293 K).", "Measured on S (S8 molecular solid, Fddd): density 2.07 g/cm³ (298 K).", "Measured on S (monoclinic, P21/c): formation enthalpy 0.3 kJ/mol (298 K, calorimetry).", "Measured on S (monoclinic, P21/c): formation enthalpy 0.3 kJ/mol (298 K).", "Measured on S (monoclinic, P21/c): formation enthalpy 0.3 kJ/mol (298 K, relative to rhombic S).", "Measured on S (Fddd): volume 25.52 Å³/atom (diffraction).", "Measured on S (Fddd): volume 25.76 Å³/atom (298 K, diffraction)."], "notes_on_the_results": {"notes": ["DFT reaches this structure both by itself and after a learned potential has taken the relaxation's first steps. No distortion of lower symmetry was looked for, except any that an order of spins or orbitals brings, so the crystal may be unstable against one.", "The crystal's relaxation began in space group P2 with 80 atoms in the primitive cell, and ended within 0.03 Å of the higher symmetry of space group C2.", "The strongest bonds, judged by their lengths, form chains, and the shortest contact between those is S–S at 3.36 Å.", "The formation energy is relative to orthorhombic S₈.", "Another structure of this formula, a measured one (COD 9011362) in space group Fddd, made of separate S₈ molecules, lies 6 meV per atom below the crystal. That structure has a formation energy of 0.000 eV per atom and 25.2 Å³ per atom, and is listed with 32 atoms in its primitive cell. On its own mesh of k-points, that structure's gap is 2.2 eV in r²SCAN+rVV10.", "No moments survive from a start with parallel spins.", "The band gap is indirect, from a point near k = (1, 0, −0.17) to a point near k = (0.67, 0.44, −0.33). The least direct gap lies at a point near k = (0.64, 0.42, −0.23). Here k is in the reciprocal axes of the conventional cell."]}, "run_times": {"relaxation_and_ground_state": ["The learned potential PET-MAD, first guess at the structure, which DFT may not use (80 atoms): 26 s on 4 vCPUs (AMD EPYC).", "r²SCAN+rVV10 single point, 3 runs (spin-polarised): from 21 s (40 atoms, 15 k-points) to 55 s (80 atoms, 9 k-points) on 16 vCPUs (AMD EPYC), summing to 1.9 min.", "r²SCAN+rVV10 relaxation, 7 runs: from 15 s (40 atoms, 15 k-points, 2 steps) to 77 s (80 atoms, 9 k-points, 10 steps) on 16 vCPUs (AMD EPYC), summing to 4.3 min.", "r²SCAN+rVV10 single point with band energies, 3 runs (40 atoms, 15 k-points): from 41 s (bands at 30 k-points) to 60 s (bands at 50 k-points) on 16 vCPUs (AMD EPYC), summing to 2.5 min.", "Together these used 2.4 vCPU-hours."]}}